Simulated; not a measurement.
{"formula": "LaNiCuP2", "space_group": "I-4m2", "property": "electric field gradients and quadrupole couplings", "method": {"name": "r²SCAN", "program": "our DFT code", "known_error": "In our tests on 74 crystals, 83 quadrupole couplings of various elements lay typically 10% from the measured ones, and within 25% four times in five, though small ones can be far off."}, "notes": ["The gradients are for atoms at rest. Vzz is the tensor's principal value of largest size. A coupling is the size of eQVzz/h, for the isotope's tabulated quadrupole moment Q (Stone, IAEA, INDC(NDS)-0833, 2021).", "The gradient at Ni is less sure than the known error says. In our repeats of gradients over 0.3 × 10²¹ V/m² that passed our other checks, our DFT code's and VASP's sizes differed by over a quarter at 17 of 48 sites of Ni and 12 of 44 of Ir, against 4% of all others."], "caution": "Some of these results are doubtful; see the notes after them.", "values": {"sites": {"La": {"Vzz_1e21_V_per_m2": 1.97, "asymmetry": 0.0, "isotope": "139La", "quadrupole_coupling_size_MHz": 9.81, "highest_NQR_line_MHz": 2.1}, "Ni": {"Vzz_1e21_V_per_m2": 1.33, "asymmetry": 0.0, "isotope": "61Ni", "quadrupole_coupling_size_MHz": 5.23, "highest_NQR_line_MHz": 2.61}, "Cu": {"Vzz_1e21_V_per_m2": 0.99, "asymmetry": 0.0, "Vzz_axis": "along c", "isotope": "63Cu", "quadrupole_coupling_size_MHz": 5.28, "highest_NQR_line_MHz": 2.64}, "P": {"Vzz_1e21_V_per_m2": 3.23, "asymmetry": 0.05}}}, "structure": {"cell": {"a": 3.904, "c": 10.819}, "sites": [["La", "2a", 0, 0, 0], ["Ni", "2c", 0, 0.5, 0.25], ["Cu", "2d", 0, 0.5, 0.75], ["P", "4e", 0, 0, 0.361]], "relaxed_in": "r²SCAN", "starting_structure": "a calculated one from the Alexandria database"}, "ground_state": {"method": "r²SCAN", "program": "our DFT code", "energy_above_hull_meV_per_atom": 26, "magnetic_order": "none"}, "notes_on_the_results": {"notes": ["By Löwdin's projections, Cu's d orbitals hold 9.67 electrons, and dxy + dx²−y² − (dxz + dyz)/2 − dz² is 0.00, with z along the axis of Vzz. These counts move charge from anions to cations, so they compare only between sites with like neighbours, and to about 0.03 electron. A positive imbalance makes Vzz more positive, but uneven p orbitals, which aren't counted, often outweigh it.", "At La, Ni and P, a coarser mesh of k-points may change the gradient by up to a quarter, or by 0.04 × 10²¹ V/m² where it is small."]}, "run_times": {"this_property": ["Our DFT code, r²SCAN single point with electric field gradients (5 atoms, 5,400 k-points): 18 s on 16 vCPUs (AMD EPYC).", "Our DFT code, r²SCAN single point with electric field gradients (5 atoms, 2,304 k-points): 29 s on 4 vCPUs (AMD EPYC).", "Our DFT code, r²SCAN single point (5 atoms, 1,125 k-points): 24 s on 4 vCPUs (AMD EPYC).", "Together these used 8.3 vCPU-minutes."]}}